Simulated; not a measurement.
{"formula": "ScHf2Zr3", "space_group": "P-62m", "property": "orbital make-up of the electronic states", "method": {"name": "r²SCAN, with Löwdin's projections of the states", "program": "our DFT code", "known_error": "In our tests on 61 crystals, our DFT code and VASP agreed within 0.05 eV on a centre and 1 point on a share nine times in ten, but another choice of orbitals often changes a share by 10 to 60% of itself, and typically moves a centre by 0.1 eV, or by 0.3 for an early metal's d and 0.7 for a metal's p."}, "notes": ["Our DFT code projects the states on free atoms' orbitals, made orthogonal by Löwdin's method, and our own script averages over energy, so counts and shares are approximate.", "A shell's centre is the mean energy of the middle 80% of its filled states, over all its element's atoms, and its marks are the means around their 10% and 90% points. Its count includes its share of the bonds, so a formally empty shell has one too.", "Energies are from the Fermi level, and states are counted down to −17 eV. A shell may have gaps between its marks, so its centre is a mean and needn't be a level. Weight in a distant band can pull a mark far out, and the centre too.", "Densities of states are of both spins, and are converged to about 5%, except beside narrow peaks and in dips. Those at the Fermi level are averaged over about 0.1 eV, so beside a steep edge they take in its tail.", "The rest of the states lies in shells that aren't named, such as most elements' outer s, or in no orbital, as between the atoms. Most metals' empty p shells aren't projected on, so their neighbours' counts and shares take in part of that weight.", "The d shell of Sc is wide enough to take in part of the neighbours' states, so its weight in the filled states and at the Fermi level can be too high.", "These states are calculated without spin–orbit coupling, which would split Hf 5d."], "values": {"filled_shells": {"Sc 3d": {"electrons_per_atom": 1.8, "centre_eV": -1.25, "lower_mark_eV": -2.7, "upper_mark_eV": -0.3}, "Hf 5d": {"electrons_per_atom": 3.1, "centre_eV": -1.37, "lower_mark_eV": -2.7, "upper_mark_eV": -0.4}, "Zr 4d": {"electrons_per_atom": 3.1, "centre_eV": -1.41, "lower_mark_eV": -2.8, "upper_mark_eV": -0.4}}, "states_at_the_fermi_level_per_eV_per_atom": 0.68, "mean_states_per_eV_per_atom_in_ranges_from_the_fermi_level": {"−1.5 to 0 eV": 1.19, "−0.3 to 0 eV": 0.76, "0 to 0.3 eV": 0.67, "0 to 1.5 eV": 1.33}, "shares_at_the_fermi_level_percent": {"Zr 4d": 54, "Hf 5d": 25, "Sc 3d": 9, "the rest": 12}, "states_at_the_fermi_level_per_eV_per_atom_of_its_element": {"Sc 3d": 0.38, "Hf 5d": 0.51, "Zr 4d": 0.74}}, "structure": {"cell": {"a": 5.615, "c": 5.089}, "sites": [["Sc", "1a", 0, 0, 0], ["Hf", "2c", "1/3", "2/3", 0], ["Zr", "3g", 0.3397, 0, 0.5]], "relaxed_in": "r²SCAN", "starting_structure": "a calculated one from the Open Quantum Materials Database"}, "ground_state": {"method": "r²SCAN", "program": "our DFT code", "energy_above_hull_meV_per_atom": 22, "magnetic_order": "none"}, "notes_on_the_results": {"notes": ["Within 1.5 eV of the Fermi level the density of states, per eV and atom and averaged over about 0.1 eV, is highest (1.92) at +1.30 eV. Within 1.5 eV of the Fermi level it is lowest (0.66) at +0.10 eV."]}, "run_times": {"this_property": ["Our DFT code, r²SCAN single point with density of states (6 atoms, 7×7×7 k-mesh, 2,548-point k-mesh for the density of states): 61 s on 4 vCPUs (AMD EPYC)."]}}